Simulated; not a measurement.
{"formula": "Ag2SnTeSe2", "space_group": "Cmc2_1", "property": "point defect", "of": {"defect": "Sn on Ag's site"}, "method": {"name": "r²SCAN+rVV10 supercell at one k-point, searched from several starting structures in PBEsol, corrected for its size, and set against HSE06's band edges", "program": "VASP 6.6.1, with our DFT code for the band edges and the permittivity, and pydefect 0.10.1 for the correction"}, "notes": ["Charges from +3 to +1 were calculated, in a supercell of 48 atoms whose images lie 10.5 Å apart. There, at one mean-value k-point, away from Γ, VASP relaxed twelve defect structures with PBEsol, and then, with r²SCAN+rVV10, the best at each charge that the defect held. A relaxation stops, often at its first step in the second functional, once it is predicted to gain under 4 meV more in the first or 8 meV in the second, and that gain is counted. One that runs out of steps may have up to 50 meV left. The size correction (after Kumagai and Oba) uses a static permittivity of 10.7 to 12.9 by axis, from our DFT code's perturbation theory with r²SCAN. That functional gives this crystal a direct gap of only 0.27 eV, so the permittivity is a rough one, from a coarse k-mesh that avoids the points of high symmetry.", "The remaining notes are on the crystal's structure and ground state.", "The ground state's two gaps alone don't show whether spin–orbit coupling has inverted the bands.", "r²SCAN+rVV10 puts Cu's and Ag's filled d levels too high, so such a compound's gap is typically 0.6 to 1.1 eV too narrow, and can close."], "caution": "Some of these results are doubtful; see the notes after them.", "values": {"host_band_gap_eV": 0.75, "stable_charges": [1, 0], "further_charges_may_be_stable": true, "transition_levels": [{"charges": "+1/0", "above_valence_band_eV": 0.74, "below_conduction_band_eV": 0.01, "kind": "shallow donor"}], "formation_energy_with_fermi_level_at_valence_band_top_eV": {"+3": 0.62, "+2": 0.49, "+1": 0.14, "0": 0.88}, "formation_energy_with_fermi_level_in_mid_gap_eV": 0.52, "growth_for_these_energies": {"favours_the_defect": "most", "chemical_potentials_from_elements_at_0_K_eV": {"Sn": -0.64, "Ag": -0.1}, "in_equilibrium_with": ["the phases into which the crystal would decompose, in its place", "solid Ag₂Te from the Materials Project", "solid SnSe₂ from the Materials Project", "solid AgSnSe₂ from the Materials Project", "solid AgSnTe₂ (structure by analogy)"]}, "opposite_growth": {"chemical_potentials_from_elements_at_0_K_eV": {"Sn": -1.05, "Ag": -0.12}, "in_equilibrium_with": ["the phases into which the crystal would decompose, in its place", "elemental Te", "solid Ag₂Te from the Materials Project", "solid SnSe₂ from the Materials Project", "solid Ag₈SnSe₆ from the Materials Project"], "adds_to_formation_energy_eV": 0.39}}, "structure": {"cell": {"a": 12.781, "b": 7.557, "c": 7.246}, "sites": [["Ag", "8b", 0.1724, 0.1549, 0], ["Sn", "4a", 0, 0.3161, 0.4534], ["Te", "4a", 0, 0.3271, 0.8446], ["Se", "8b", 0.1682, 0.1672, 0.3611]], "relaxed_in": "r²SCAN+rVV10", "starting_structure": "a calculated one from the Alexandria database"}, "ground_state": {"method": "r²SCAN+rVV10", "program": "our DFT code", "energy_above_hull_meV_per_atom": 61, "magnetic_order": "none"}, "notes_on_the_results": {"notes": ["Aligned by the mean electrostatic potential, HSE06's valence-band top lies 0.31 eV below r²SCAN+rVV10's, and its conduction-band bottom 0.21 eV above r²SCAN+rVV10's, whose gap is 0.22 eV with the supercell's settings. These values leave out spin–orbit coupling, which narrows the ground state's gap by 0.09 eV. Unless it is said below, a deep level stays put while those edges move, so its depth changes by that edge's shift.", "The level (+1/0) is shallow: no supercell had that charge, and a hydrogen-like model with a calculated band mass of 0.085 free-electron masses binds it by under 0.01 eV.", "At a charge of +1, it has 3 Se at 2.73 to 2.89 Å and 1 Ag at 3.06 Å, where Ag had 3 Se at 2.63 Å and 1 Te at 2.80 Å (of which 1 Te is now 4.17 Å away), and lies 1.7 Å off the site.", "At a charge of +3 it or the atoms near it can rearrange, but the best such structure that was found misses being stable by 0.47 eV where it comes nearest: it has 3 Se at 2.61 Å and 1 Te at 2.84 Å, where Ag had 3 Se at 2.63 Å and 1 Te at 2.80 Å.", "These energies put the crystal 61 meV per atom above its competing phases of other formulas, so it is taken as level with them, which narrows the chemical potentials' range or fixes them.", "No run was made at a charge of 0, so a deeper state there isn't ruled out. No run was made at a negative charge, since the search stops where PBEsol shows no level of the defect's own for more electrons, so such a state isn't ruled out.", "No growth is in equilibrium with so unstable a crystal. Its own atoms' chemical potentials are on average 0.06 eV higher than those that are used, and one element's may be many times that, which would shift the formation energies, but not the levels.", "With so narrow a gap in r²SCAN the bands are far from parabolic, so the band mass is rough, and so is a shallow level's depth. Only the nearest neighbours are listed, so longer bonds may be left out."], "on_the_method": {"known_error": "This sort of defect wasn't checked systematically, but donors' levels deeper than 0.1 eV were 0.4 eV from measured ones on average, and anion vacancies' 0.6 eV; formation energies were 0.5 eV off for Schottky and Frenkel pairs, nearly all in halides, and a like calculation of neutral oxygen vacancies was 0.8 eV off."}}, "run_times": {"this_property": ["Our DFT code, r²SCAN single point, 2 runs (12 atoms): 8 s (36 k-points) and 26 s (5×5×5 k-mesh) on 4 vCPUs.", "Our DFT code, r²SCAN single point with band energies, 3 runs (12 atoms, 72 k-points): from 17 s (bands at 4 k-points) to 1.8 min (bands at 76 k-points) on 4 vCPUs (Intel Xeon), summing to 2.4 min.", "Our DFT code, HSE06 single point with band energies, 2 runs (12 atoms, 60 k-points): 3.6 min (bands at 2 k-points) and 4.6 min (bands at 5 k-points) on 16 vCPUs (AMD EPYC).", "Our DFT code, HSE06 single point (12 atoms, 60 k-points): 3.1 min on 16 vCPUs (AMD EPYC).", "Our DFT code, r²SCAN single point with band energies (12 atoms, 64 k-points, bands at 4 k-points): 22 s on 4 vCPUs (AMD EPYC).", "Our DFT code, r²SCAN DFPT permittivity and Born charges with their ground state (12 atoms, 3×3×3 k-mesh): 4.0 min on 16 vCPUs (AMD EPYC).", "Our DFT code, r²SCAN DFPT Γ-point phonons with their ground state (12 atoms, 3×3×3 k-mesh): 17 min on 16 vCPUs (AMD EPYC).", "pydefect, finite-size charge corrections, 15 runs: 2 to 3 s each on 4 vCPUs (AMD EPYC), summing to 35 s.", "Its runs, timed or not, include those on the perfect crystal, and any on an element, but not those behind its hull of competing phases."]}}